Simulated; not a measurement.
{"formula": "Y2PtAl3", "space_group": "R-3m", "property": "optical response and colour of a metal", "method": {"name": "r²SCAN", "program": "dft", "known_error": "In our tests on 21 metals, its reflectance near 633 nm missed the measured one by 4 percentage points in the median, but by 19 to 28 in copper, TiN and AuAl₂, and in an earlier test by 38 in VN."}, "notes": ["The spectrum is that of independent particles, without local fields or spin–orbit coupling. The free electrons' damping isn't calculated, but taken as 0.1 eV. The transitions between bands are smeared by 0.1 eV, and their lifetimes, which would smooth peaks and dips, are left out.", "A reflectance is a flat surface's at normal incidence, and the colour is that of its mirror reflection in daylight. They and ε are means over polarisations. The film is free-standing and has that mean ε, and the sunlight is AM1.5G. The sphere is far smaller than the wavelength, and a value for a range is a mean over photon energy.", "The lowest plasmon is taken as the first energy at which ε₁ rises through zero with an ε₂ under 2, or under 5 if that zero is sharp. The strongest peak of energy loss can lie far higher. Over 8 eV ε₁ often grazes zero, so the plasmon can be many eV wide, and another zero could have counted. Its energy hasn't been tested against measurement."], "values": {"unscreened_plasma_energy_of_free_electrons_eV": 4.17, "least_unscreened_plasma_energy_over_polarisations_eV": 3.99, "polarisation_of_plasmon_and_onset": "along c", "lowest_plasmon_eV": 15.14, "interband_onset_eV": null, "reflectance_percent": {"450 nm": 48, "550 nm": 57, "633 nm": 61, "650 nm": 62}, "permittivity_at_633_nm": {"ε1": -7.4, "ε2": 17}, "interband_ε2": {"0.5 eV": 78, "0.75 eV": 58, "1 eV": 45, "1.25 eV": 26, "1.5 eV": 22, "2 eV": 16, "3 eV": 9.0, "5 eV": 11}, "plasmonic_quality_−ε1/ε2_at_633_nm": 0.43, "colour_CIELAB": {"L*": 80, "a*": 0, "b*": 8, "C*": 8}, "sunlight_absorbed_by_an_opaque_piece_percent": 38, "daylight_through_a_10_nm_film_percent": 29, "width_of_hyperbolic_range_eV": 0.0, "absorption_of_a_small_sphere_in_water_um2_per_um3": {"400 to 700 nm": 22, "700 to 1350 nm": 5.2}, "mean_interband_ε2_from_800_to_2500_nm": 43}, "structure": {"cell": {"a": 5.51, "c": 13.211}, "sites": [["Y", "6c", 0, 0, 0.3748], ["Pt", "3a", 0, 0, 0], ["Al", "9d", 0.5, 0, 0.5]], "relaxed_in": "r²SCAN", "starting_structure": "a calculated one from the Alexandria database"}, "ground_state": {"method": "r²SCAN", "program": "dft", "energy_above_hull_meV_per_atom": 48, "magnetic_order": "none"}, "notes_on_the_results": {"notes": ["The free electrons' plasma energy is 4.17 eV (4.0 across c and 4.5 along c). The plasmon is given for light polarised along c, where the crystal conducts best. That polarisation's ε₁ first rises through zero at 4.60 eV, but with an ε₂ of 8.8 that is too damped to count as a plasmon. The lowest zero that is sharp, or has little loss, is the plasmon at 15.14 eV.", "Up to 8 eV, the mean ε₂ of the transitions between bands has a local peak of 12 at 4.9 eV. For light polarised along c, the ε₂ of the transitions between bands is already over 1 at 0.3 eV, the lowest energy that is looked at, so no onset is given. A clear window, in which it stays under 1 just above the plasmon, is looked for only where the plasmon lies under 5 eV.", "Between 0.5 and 5 eV, a small sphere of it in water absorbs with its most prominent peak at 3.08 eV, where its cross-section for each volume is 38 μm² per μm³ and ε is −1.2 + 7.1i for the polarisation that absorbs most. By 5 eV that cross-section has risen further, to 46. The sphere's plasmon needs ε₁ near −3.5 and a small ε₂.", "From 3.22 eV to 4.60 eV, ε₁ is negative for one polarisation and positive for another, and that is the widest of several such stretches. But to count as hyperbolic it has to be larger in size than ε₂ in both, and no such range is 0.05 eV wide. Within that stretch it comes nearest at 3.44 eV, where ε is 1.4 + 7.1i across c and −1.6 + 11i along c."]}, "run_times": {"this_property": ["r²SCAN single point with independent-particle optics (6 atoms, 8×8×8 k-mesh, 77 bands, k·p interpolation between the k-points): 29 s on 4 vCPUs (AMD EPYC)."]}}